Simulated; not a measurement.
{"material": "amorphous Hf₂Ta₂O₉ on GaN", "family": "amorphous insulators on GaN and silicon carbide", "design": {"channel": "GaN", "host": "Hf", "guest": "Ta", "share": 0.5, "nitrogen": 0}, "what": "one periodic stack of amorphous Hf₂Ta₂O₉ and GaN(0001), with two interfaces", "formula": "Ga120Hf16Ta16H18N120O81", "method": "Quenched from the melt with the learned potential PET-MAD, and partly relaxed in r²SCAN with the channel's inner planes held. The barriers use this stack's line-up, HSE06 edges for the channel, and dielectric-dependent PBE0 edges for the vibrating glass. The channel is two mirrored halves, whose backs are capped with hydrogen and face each other across a gap.", "check_against_measurements": {"summary": "Barriers for holes were compared with 18 photoemission values from three groups, mostly of simple oxides on GaN. A change of insulator within one group's values was 0.63 eV off, against 1.03 eV for predicting no change, but among the metal oxides alone it was hardly better than predicting no change. Barriers for electrons failed the same check (1.6 eV off, no better than no change), and oxynitrides, the interface's own dipole and the other properties are unchecked.", "properties": {"barrier for holes": {"bar": "missed, with an error in a change of 0.63 eV, where 0.5 was allowed and predicting no change gives 1.03", "least_change_taken_as_resolved": "0.65 eV"}}, "failed": {"barrier for electrons": "an error in a change of 1.63 eV, against a bar of 0.50 and 1.60 for predicting no change"}}, "known_limit": "Against 12 measured cases on GaN and SiC, ten of this method's conduction edges were within about 0.8 eV, as often high as low. MgO's was about 3 eV too low, and that of an oxide of Al and Ti 1.5 eV too high. So a change in the barrier for electrons between insulators was no better than predicting none.", "caveats": ["By our own rule, a cell is partly crystallised if its cations' strongest Bragg peak is over half a perfect crystal's. Glassy ones have 0.15 to 0.4 of it, and some lie between.", "The hybrid's gaps of these glasses can miss those of real films by about 2 eV either way. Silica's is 9.9 eV against a measured 8.9 (Afanas'ev and Stesmans, 2000), and MgO's barriers on GaN are 2.3 eV for holes and 0.1 for electrons, against a measured 1.2 and 2.8 (Supardan and colleagues, 2019)."], "against_photoemission": "This very pair wasn't compared. In the check's HfO₂ on GaN, the barrier for holes is 0.31 eV above the median of 2 series of measurements (whose values span 1.3 eV). In the check's Ta₂O₅ on GaN, the insulator's conduction edge over the channel's valence edge is 0.78 eV above one group's measured value, and the barrier for holes is 0.44 eV above one group's measured value. This design may miss by another amount.", "quench_ps": 13.8, "partly_crystallised": false, "strongest_bragg_peak_of_the_cations": 0.257, "barriers_ev": {"electrons": 1.623, "holes": 1.098}, "r2scan_gap_at_one_k_point_ev": 2.397, "largest_force_left_ev_angstrom": 0.074, "structure_from_learned_potential": {"lattice_angstrom": [[9.567, 5.524, 0.0], [-9.567, 5.524, 0.0], [0.0, 0.0, 45.512]], "sites_fractional": [["Ga", 0.002, 0.5059, 0.6182], ["Ga", 0.1714, 0.8402, 0.6171], ["Ga", 0.9981, 0.0063, 0.6191], ["Ga", 0.1603, 0.3342, 0.613], ["Ga", 0.3331, 0.6747, 0.6176], ["Ga", 0.3346, 0.1722, 0.6148], ["Ga", 0.4979, 0.5046, 0.6137], ["Ga", 0.6636, 0.8335, 0.6157], ["Ga", 0.5024, 0.0064, 0.6169], ["Ga", 0.67, 0.3437, 0.6162], ["Ga", 0.8312, 0.67, 0.6147], ["Ga", 0.8287, 0.1689, 0.6177], ["N", 0.1673, 0.672, 0.6029], ["N", 0.3361, 0.0064, 0.6023], ["N", 0.1642, 0.1673, 0.6017], ["N", 0.3292, 0.5058, 0.6021], ["N", 0.4992, 0.8387, 0.6024], ["N", 0.5024, 0.3395, 0.6017], ["N", 0.6648, 0.6694, 0.6007], ["N", 0.8301, 0.0023, 0.6032], ["N", 0.6662, 0.1739, 0.6027], ["N", 0.8376, 0.5058, 0.6021], ["N", 0.0021, 0.8398, 0.6045], ["N", 0.9937, 0.3355, 0.6027], ["Ga", 0.1668, 0.667, 0.5599], ["Ga", 0.3341, 0.0006, 0.5595], ["Ga", 0.1658, 0.1657, 0.5592], ["Ga", 0.3328, 0.5016, 0.5591], ["Ga", 0.4998, 0.834, 0.5596], ["Ga", 0.5008, 0.3339, 0.559], ["Ga", 0.6665, 0.6672, 0.5585], ["Ga", 0.8332, 0.0005, 0.5601], ["Ga", 0.6667, 0.1674, 0.5598], ["Ga", 0.8343, 0.5004, 0.5594], ["Ga", 0.001, 0.835, 0.5603], ["Ga", 0.9979, 0.3335, 0.5596], ["N", 0.0, 0.5, 0.5454], ["N", 0.1667, 0.8333, 0.5454], ["N", 0.0, 0.0, 0.5454], ["N", 0.1667, 0.3333, 0.5454], ["N", 0.3333, 0.6667, 0.5454], ["N", 0.3333, 0.1667, 0.5454], ["N", 0.5, 0.5, 0.5454], ["N", 0.6667, 0.8333, 0.5454], ["N", 0.5, 0.0, 0.5454], ["N", 0.6667, 0.3333, 0.5454], ["N", 0.8333, 0.6667, 0.5454], ["N", 0.8333, 0.1667, 0.5454], ["Ga", 0.0, 0.5, 0.5024], ["Ga", 0.1667, 0.8333, 0.5024], ["Ga", 0.0, 0.0, 0.5024], ["Ga", 0.1667, 0.3333, 0.5024], ["Ga", 0.3333, 0.6667, 0.5024], ["Ga", 0.3333, 0.1667, 0.5024], ["Ga", 0.5, 0.5, 0.5024], ["Ga", 0.6667, 0.8333, 0.5024], ["Ga", 0.5, 0.0, 0.5024], ["Ga", 0.6667, 0.3333, 0.5024], ["Ga", 0.8333, 0.6667, 0.5024], ["Ga", 0.8333, 0.1667, 0.5024], ["N", 0.1667, 0.6667, 0.4883], ["N", 0.3333, 1.0, 0.4883], ["N", 0.1667, 0.1667, 0.4883], ["N", 0.3333, 0.5, 0.4883], ["N", 0.5, 0.8333, 0.4883], ["N", 0.5, 0.3333, 0.4883], ["N", 0.6667, 0.6667, 0.4883], ["N", 0.8333, 1.0, 0.4883], ["N", 0.6667, 0.1667, 0.4883], ["N", 0.8333, 0.5, 0.4883], ["N", 0.0, 0.8333, 0.4883], ["N", 1.0, 0.3333, 0.4883], ["Ga", 0.1667, 0.6667, 0.4453], ["Ga", 0.3333, 1.0, 0.4453], ["Ga", 0.1667, 0.1667, 0.4453], ["Ga", 0.3333, 0.5, 0.4453], ["Ga", 0.5, 0.8333, 0.4453], ["Ga", 0.5, 0.3333, 0.4453], ["Ga", 0.6667, 0.6667, 0.4453], ["Ga", 0.8333, 1.0, 0.4453], ["Ga", 0.6667, 0.1667, 0.4453], ["Ga", 0.8333, 0.5, 0.4453], ["Ga", 0.0, 0.8333, 0.4453], ["Ga", 1.0, 0.3333, 0.4453], ["N", 0.0, 0.5, 0.4312], ["N", 0.1667, 0.8333, 0.4312], ["N", 0.0, 0.0, 0.4312], ["N", 0.1667, 0.3333, 0.4312], ["N", 0.3333, 0.6667, 0.4312], ["N", 0.3333, 0.1667, 0.4312], ["N", 0.5, 0.5, 0.4312], ["N", 0.6667, 0.8333, 0.4312], ["N", 0.5, 0.0, 0.4312], ["N", 0.6667, 0.3333, 0.4312], ["N", 0.8333, 0.6667, 0.4312], ["N", 0.8333, 0.1667, 0.4312], ["Ga", 0.0, 0.5, 0.3882], ["Ga", 0.1667, 0.8333, 0.3882], ["Ga", 0.0, 0.0, 0.3882], ["Ga", 0.1667, 0.3333, 0.3882], ["Ga", 0.3333, 0.6667, 0.3882], ["Ga", 0.3333, 0.1667, 0.3882], ["Ga", 0.5, 0.5, 0.3882], ["Ga", 0.6667, 0.8333, 0.3882], ["Ga", 0.5, 0.0, 0.3882], ["Ga", 0.6667, 0.3333, 0.3882], ["Ga", 0.8333, 0.6667, 0.3882], ["Ga", 0.8333, 0.1667, 0.3882], ["N", 0.1667, 0.6667, 0.3742], ["N", 0.3333, 1.0, 0.3742], ["N", 0.1667, 0.1667, 0.3742], ["N", 0.3333, 0.5, 0.3742], ["N", 0.5, 0.8333, 0.3742], ["N", 0.5, 0.3333, 0.3742], ["N", 0.6667, 0.6667, 0.3742], ["N", 0.8333, 1.0, 0.3742], ["N", 0.6667, 0.1667, 0.3742], ["N", 0.8333, 0.5, 0.3742], ["N", 0.0, 0.8333, 0.3742], ["N", 1.0, 0.3333, 0.3742], ["H", 0.3333, 1.0, 0.3518], ["H", 0.1667, 0.1667, 0.3518], ["H", 0.3333, 0.5, 0.3518], ["H", 0.5, 0.8333, 0.3518], ["H", 0.6667, 0.6667, 0.3518], ["H", 0.6667, 0.1667, 0.3518], ["H", 0.8333, 0.5, 0.3518], ["H", 0.0, 0.8333, 0.3518], ["H", 1.0, 0.3333, 0.3518], ["Ga", 0.0054, 0.5056, 0.9996], ["Ga", 0.1763, 0.841, 0.0001], ["Ga", 0.999, 0.0022, 0.0], ["Ga", 0.1656, 0.3319, 0.0032], ["Ga", 0.3357, 0.6671, 0.0055], ["Ga", 0.3334, 0.1677, 0.9996], ["Ga", 0.4969, 0.4976, 0.9981], ["Ga", 0.6632, 0.8313, 0.0006], ["Ga", 0.5069, 0.002, 0.9999], ["Ga", 0.6708, 0.3317, 0.9984], ["Ga", 0.8311, 0.6642, 0.9978], ["Ga", 0.8333, 0.1667, 0.9987], ["N", 0.1671, 0.6705, 0.0149], ["N", 0.3409, 0.0068, 0.0143], ["N", 0.1672, 0.1646, 0.0152], ["N", 0.3347, 0.4969, 0.0157], ["N", 0.5017, 0.8354, 0.016], ["N", 0.5034, 0.3345, 0.0119], ["N", 0.6645, 0.6629, 0.0133], ["N", 0.83, 0.9989, 0.0138], ["N", 0.6718, 0.1706, 0.0147], ["N", 0.8359, 0.5002, 0.0133], ["N", 0.0016, 0.8334, 0.0119], ["N", 0.9993, 0.336, 0.0136], ["Ga", 0.1656, 0.6671, 0.0576], ["Ga", 0.335, 0.0013, 0.057], ["Ga", 0.1668, 0.1656, 0.0575], ["Ga", 0.3344, 0.499, 0.058], ["Ga", 0.5015, 0.8351, 0.058], ["Ga", 0.5009, 0.3337, 0.056], ["Ga", 0.6664, 0.6657, 0.0564], ["Ga", 0.8327, 0.0002, 0.0567], ["Ga", 0.6678, 0.1677, 0.0569], ["Ga", 0.8334, 0.4998, 0.0563], ["Ga", 0.9999, 0.8329, 0.056], ["Ga", 0.9989, 0.3336, 0.0569], ["N", 0.0, 0.5, 0.0711], ["N", 0.1667, 0.8333, 0.0711], ["N", 0.0, 0.0, 0.0711], ["N", 0.1667, 0.3333, 0.0711], ["N", 0.3333, 0.6667, 0.0711], ["N", 0.3333, 0.1667, 0.0711], ["N", 0.5, 0.5, 0.0711], ["N", 0.6667, 0.8333, 0.0711], ["N", 0.5, 0.0, 0.0711], ["N", 0.6667, 0.3333, 0.0711], ["N", 0.8333, 0.6667, 0.0711], ["N", 0.8333, 0.1667, 0.0711], ["Ga", 0.0, 0.5, 0.1141], ["Ga", 0.1667, 0.8333, 0.1141], ["Ga", 0.0, 0.0, 0.1141], ["Ga", 0.1667, 0.3333, 0.1141], ["Ga", 0.3333, 0.6667, 0.1141], ["Ga", 0.3333, 0.1667, 0.1141], ["Ga", 0.5, 0.5, 0.1141], ["Ga", 0.6667, 0.8333, 0.1141], ["Ga", 0.5, 0.0, 0.1141], ["Ga", 0.6667, 0.3333, 0.1141], ["Ga", 0.8333, 0.6667, 0.1141], ["Ga", 0.8333, 0.1667, 0.1141], ["N", 0.1667, 0.6667, 0.1282], ["N", 0.3333, 1.0, 0.1282], ["N", 0.1667, 0.1667, 0.1282], ["N", 0.3333, 0.5, 0.1282], ["N", 0.5, 0.8333, 0.1282], ["N", 0.5, 0.3333, 0.1282], ["N", 0.6667, 0.6667, 0.1282], ["N", 0.8333, 1.0, 0.1282], ["N", 0.6667, 0.1667, 0.1282], ["N", 0.8333, 0.5, 0.1282], ["N", 0.0, 0.8333, 0.1282], ["N", 1.0, 0.3333, 0.1282], ["Ga", 0.1667, 0.6667, 0.1712], ["Ga", 0.3333, 1.0, 0.1712], ["Ga", 0.1667, 0.1667, 0.1712], ["Ga", 0.3333, 0.5, 0.1712], ["Ga", 0.5, 0.8333, 0.1712], ["Ga", 0.5, 0.3333, 0.1712], ["Ga", 0.6667, 0.6667, 0.1712], ["Ga", 0.8333, 1.0, 0.1712], ["Ga", 0.6667, 0.1667, 0.1712], ["Ga", 0.8333, 0.5, 0.1712], ["Ga", 0.0, 0.8333, 0.1712], ["Ga", 1.0, 0.3333, 0.1712], ["N", 0.0, 0.5, 0.1853], ["N", 0.1667, 0.8333, 0.1853], ["N", 0.0, 0.0, 0.1853], ["N", 0.1667, 0.3333, 0.1853], ["N", 0.3333, 0.6667, 0.1853], ["N", 0.3333, 0.1667, 0.1853], ["N", 0.5, 0.5, 0.1853], ["N", 0.6667, 0.8333, 0.1853], ["N", 0.5, 0.0, 0.1853], ["N", 0.6667, 0.3333, 0.1853], ["N", 0.8333, 0.6667, 0.1853], ["N", 0.8333, 0.1667, 0.1853], ["Ga", 0.0, 0.5, 0.2283], ["Ga", 0.1667, 0.8333, 0.2283], ["Ga", 0.0, 0.0, 0.2283], ["Ga", 0.1667, 0.3333, 0.2283], ["Ga", 0.3333, 0.6667, 0.2283], ["Ga", 0.3333, 0.1667, 0.2283], ["Ga", 0.5, 0.5, 0.2283], ["Ga", 0.6667, 0.8333, 0.2283], ["Ga", 0.5, 0.0, 0.2283], ["Ga", 0.6667, 0.3333, 0.2283], ["Ga", 0.8333, 0.6667, 0.2283], ["Ga", 0.8333, 0.1667, 0.2283], ["N", 0.1667, 0.6667, 0.2423], ["N", 0.3333, 1.0, 0.2423], ["N", 0.1667, 0.1667, 0.2423], ["N", 0.3333, 0.5, 0.2423], ["N", 0.5, 0.8333, 0.2423], ["N", 0.5, 0.3333, 0.2423], ["N", 0.6667, 0.6667, 0.2423], ["N", 0.8333, 1.0, 0.2423], ["N", 0.6667, 0.1667, 0.2423], ["N", 0.8333, 0.5, 0.2423], ["N", 0.0, 0.8333, 0.2423], ["N", 1.0, 0.3333, 0.2423], ["H", 0.3333, 1.0, 0.2647], ["H", 0.1667, 0.1667, 0.2647], ["H", 0.3333, 0.5, 0.2647], ["H", 0.5, 0.8333, 0.2647], ["H", 0.6667, 0.6667, 0.2647], ["H", 0.6667, 0.1667, 0.2647], ["H", 0.8333, 0.5, 0.2647], ["H", 0.0, 0.8333, 0.2647], ["H", 1.0, 0.3333, 0.2647], ["O", 0.1995, 0.1226, 0.9121], ["O", 0.635, 0.8583, 0.8321], ["O", 0.6801, 0.3594, 0.6575], ["O", 0.1508, 0.3203, 0.6541], ["Ta", 0.4818, 0.6726, 0.9362], ["O", 0.5062, 0.9456, 0.7532], ["O", 0.8808, 0.6037, 0.7065], ["O", 0.0749, 0.467, 0.739], ["Ta", 0.9296, 0.0996, 0.9297], ["Ta", 0.7162, 0.5262, 0.6857], ["Ta", 0.2708, 0.0057, 0.9272], ["O", 0.4144, 0.3761, 0.7507], ["O", 0.3782, 0.7734, 0.7963], ["Hf", 0.8601, 0.9511, 0.8325], ["Hf", 0.2084, 0.3623, 0.7402], ["O", 0.3711, 0.8377, 0.8535], ["O", 0.1936, 0.3104, 0.8474], ["O", 0.4544, 0.0914, 0.9204], ["O", 0.2595, 0.9467, 0.816], ["O", 0.9209, 0.3418, 0.7877], ["O", 0.5177, 0.0175, 0.658], ["O", 0.2793, 0.5063, 0.9218], ["O", 0.7977, 0.7792, 0.8579], ["O", 0.8556, 0.6165, 0.9006], ["Hf", 0.1829, 0.6134, 0.7738], ["O", 0.0262, 0.5434, 0.957], ["O", 0.3127, 0.171, 0.9583], ["O", 0.9352, 0.8893, 0.8007], ["O", 0.9869, 0.0256, 0.9608], ["O", 0.6256, 0.787, 0.9611], ["O", 0.6957, 0.3238, 0.9574], ["O", 0.4694, 0.5851, 0.8104], ["Ta", 0.5, 0.674, 0.6826], ["O", 0.4612, 0.4932, 0.6546], ["O", 0.8464, 0.3481, 0.7044], ["O", 0.3752, 0.1089, 0.7624], ["O", 0.0302, 0.7241, 0.8418], ["O", 0.7703, 0.0687, 0.9074], ["O", 0.1996, 0.8083, 0.7691], ["Hf", 0.8609, 0.2619, 0.7454], ["O", 0.1694, 0.5311, 0.8121], ["O", 0.9819, 0.0263, 0.6585], ["Hf", 0.0589, 0.8067, 0.8025], ["Hf", 0.1773, 0.7742, 0.8699], ["O", 0.2269, 0.8646, 0.6565], ["O", 0.15, 0.8077, 0.9133], ["O", 0.8474, 0.1745, 0.9574], ["Ta", 0.4486, 0.7314, 0.8307], ["O", 0.4248, 0.0627, 0.7051], ["O", 0.4458, 0.4728, 0.9561], ["O", 0.7951, 0.0625, 0.7639], ["Ta", 0.419, 0.2154, 0.7286], ["O", 0.4188, 0.7813, 0.9181], ["O", 0.2393, 0.8711, 0.9608], ["Hf", 0.6608, 0.1449, 0.93], ["O", 0.5658, 0.0189, 0.9625], ["O", 0.495, 0.8134, 0.7056], ["O", 0.0536, 0.0381, 0.8528], ["Hf", 0.2145, 0.6807, 0.9347], ["O", 0.0245, 0.5253, 0.6578], ["Hf", 0.8079, 0.2623, 0.8636], ["Ta", 0.2777, 0.3177, 0.9356], ["O", 0.8051, 0.3362, 0.9057], ["O", 0.3586, 0.5936, 0.8619], ["O", 0.7125, 0.0958, 0.7142], ["O", 0.2641, 0.2202, 0.7106], ["O", 0.3438, 0.2093, 0.6546], ["O", 0.6311, 0.7862, 0.6551], ["Ta", 0.2037, 0.4475, 0.8803], ["O", 0.1542, 0.3115, 0.9631], ["O", 0.5289, 0.067, 0.81], ["O", 0.0745, 0.2563, 0.9098], ["O", 0.9709, 0.6067, 0.7853], ["O", 0.0176, 0.2253, 0.7174], ["O", 0.0262, 0.3887, 0.8608], ["Ta", 0.348, 0.8658, 0.6843], ["O", 0.3567, 0.7049, 0.6589], ["O", 0.8022, 0.1602, 0.6587], ["O", 0.129, 0.2785, 0.7786], ["O", 0.7857, 0.6389, 0.6536], ["Hf", 0.892, 0.0831, 0.6876], ["O", 0.8773, 0.1459, 0.8352], ["Ta", 0.3008, 0.3336, 0.6733], ["O", 0.2646, 0.991, 0.878], ["Hf", 0.4415, 0.0601, 0.8488], ["O", 0.7644, 0.3611, 0.8339], ["O", 0.6572, 0.5168, 0.7837], ["O", 0.3336, 0.656, 0.9659], ["Hf", 0.8454, 0.4964, 0.9353], ["O", 0.3269, 0.5533, 0.7597], ["Hf", 0.02, 0.5407, 0.6996], ["Ta", 0.7904, 0.7416, 0.8968], ["O", 0.8078, 0.6259, 0.9586], ["O", 0.387, 0.2105, 0.8466], ["Hf", 0.0553, 0.321, 0.8151], ["O", 0.5845, 0.3352, 0.7075], ["O", 0.328, 0.4871, 0.7005], ["O", 0.7111, 0.3023, 0.7584], ["O", 0.6003, 0.6587, 0.9066], ["Hf", 0.787, 0.4298, 0.7927], ["Ta", 0.5189, 0.5587, 0.7732], ["Ta", 0.3924, 0.9604, 0.782], ["O", 0.6078, 0.1238, 0.8734], ["Hf", 0.6527, 0.1911, 0.6842], ["O", 0.2074, 0.7314, 0.7079], ["Ta", 0.6639, 0.9224, 0.7407], ["Ta", 0.2287, 0.173, 0.8675], ["O", 0.7816, 0.9112, 0.7111], ["O", 0.6165, 0.7431, 0.7586], ["O", 0.3258, 0.3543, 0.8925], ["O", 0.8963, 0.9201, 0.9112], ["O", 0.1546, 0.6022, 0.8927], ["O", 0.6145, 0.606, 0.702]]}, "structure_after_r2scan": {"lattice_angstrom": [[9.567, 5.524, 0.0], [-9.567, 5.524, 0.0], [0.0, 0.0, 45.512]], "sites_fractional": [["Ga", 0.0029, 0.5034, 0.6182], ["Ga", 0.1724, 0.8376, 0.6174], ["Ga", 0.9988, 0.0035, 0.619], ["Ga", 0.1613, 0.332, 0.6134], ["Ga", 0.3343, 0.6715, 0.6176], ["Ga", 0.3355, 0.1702, 0.6148], ["Ga", 0.4982, 0.5017, 0.6137], ["Ga", 0.6646, 0.8309, 0.616], ["Ga", 0.5031, 0.0033, 0.6169], ["Ga", 0.6709, 0.3403, 0.6162], ["Ga", 0.8318, 0.6667, 0.6151], ["Ga", 0.8294, 0.166, 0.618], ["N", 0.1686, 0.6698, 0.603], ["N", 0.3368, 0.0042, 0.6024], ["N", 0.1651, 0.1655, 0.6017], ["N", 0.3297, 0.5032, 0.6019], ["N", 0.5003, 0.8358, 0.6024], ["N", 0.5037, 0.3376, 0.6016], ["N", 0.6657, 0.6667, 0.601], ["N", 0.8309, 1.0, 0.6032], ["N", 0.6671, 0.1711, 0.6028], ["N", 0.8383, 0.503, 0.6021], ["N", 0.0026, 0.8368, 0.6046], ["N", 0.9946, 0.333, 0.6028], ["Ga", 0.167, 0.6669, 0.5601], ["Ga", 0.3341, 0.0003, 0.5596], ["Ga", 0.1659, 0.1656, 0.5592], ["Ga", 0.3327, 0.5012, 0.5591], ["Ga", 0.4999, 0.8336, 0.5597], ["Ga", 0.501, 0.3338, 0.559], ["Ga", 0.6668, 0.6671, 0.5587], ["Ga", 0.8332, 0.0003, 0.5602], ["Ga", 0.6668, 0.1671, 0.5599], ["Ga", 0.8344, 0.5001, 0.5595], ["Ga", 0.001, 0.8346, 0.5605], ["Ga", 0.9981, 0.3333, 0.5597], ["N", 0.0, 0.5, 0.5454], ["N", 0.1667, 0.8333, 0.5454], ["N", 0.0, 0.0, 0.5454], ["N", 0.1667, 0.3333, 0.5454], ["N", 0.3333, 0.6667, 0.5454], ["N", 0.3333, 0.1667, 0.5454], ["N", 0.5, 0.5, 0.5454], ["N", 0.6667, 0.8333, 0.5454], ["N", 0.5, 0.0, 0.5454], ["N", 0.6667, 0.3333, 0.5454], ["N", 0.8333, 0.6667, 0.5454], ["N", 0.8333, 0.1667, 0.5454], ["Ga", 0.0, 0.5, 0.5024], ["Ga", 0.1667, 0.8333, 0.5024], ["Ga", 0.0, 0.0, 0.5024], ["Ga", 0.1667, 0.3333, 0.5024], ["Ga", 0.3333, 0.6667, 0.5024], ["Ga", 0.3333, 0.1667, 0.5024], ["Ga", 0.5, 0.5, 0.5024], ["Ga", 0.6667, 0.8333, 0.5024], ["Ga", 0.5, 0.0, 0.5024], ["Ga", 0.6667, 0.3333, 0.5024], ["Ga", 0.8333, 0.6667, 0.5024], ["Ga", 0.8333, 0.1667, 0.5024], ["N", 0.1667, 0.6667, 0.4883], ["N", 0.3333, 1.0, 0.4883], ["N", 0.1667, 0.1667, 0.4883], ["N", 0.3333, 0.5, 0.4883], ["N", 0.5, 0.8333, 0.4883], ["N", 0.5, 0.3333, 0.4883], ["N", 0.6667, 0.6667, 0.4883], ["N", 0.8333, 1.0, 0.4883], ["N", 0.6667, 0.1667, 0.4883], ["N", 0.8333, 0.5, 0.4883], ["N", 0.0, 0.8333, 0.4883], ["N", 1.0, 0.3333, 0.4883], ["Ga", 0.1667, 0.6667, 0.4453], ["Ga", 0.3333, 1.0, 0.4453], ["Ga", 0.1667, 0.1667, 0.4453], ["Ga", 0.3333, 0.5, 0.4453], ["Ga", 0.5, 0.8333, 0.4453], ["Ga", 0.5, 0.3333, 0.4453], ["Ga", 0.6667, 0.6667, 0.4453], ["Ga", 0.8333, 1.0, 0.4453], ["Ga", 0.6667, 0.1667, 0.4453], ["Ga", 0.8333, 0.5, 0.4453], ["Ga", 0.0, 0.8333, 0.4453], ["Ga", 1.0, 0.3333, 0.4453], ["N", 0.0, 0.5, 0.4312], ["N", 0.1667, 0.8333, 0.4312], ["N", 0.0, 0.0, 0.4312], ["N", 0.1667, 0.3333, 0.4312], ["N", 0.3333, 0.6667, 0.4312], ["N", 0.3333, 0.1667, 0.4312], ["N", 0.5, 0.5, 0.4312], ["N", 0.6667, 0.8333, 0.4312], ["N", 0.5, 0.0, 0.4312], ["N", 0.6667, 0.3333, 0.4312], ["N", 0.8333, 0.6667, 0.4312], ["N", 0.8333, 0.1667, 0.4312], ["Ga", 0.0, 0.5, 0.3882], ["Ga", 0.1667, 0.8333, 0.3882], ["Ga", 0.0, 0.0, 0.3882], ["Ga", 0.1667, 0.3333, 0.3882], ["Ga", 0.3333, 0.6667, 0.3882], ["Ga", 0.3333, 0.1667, 0.3882], ["Ga", 0.5, 0.5, 0.3882], ["Ga", 0.6667, 0.8333, 0.3882], ["Ga", 0.5, 0.0, 0.3882], ["Ga", 0.6667, 0.3333, 0.3882], ["Ga", 0.8333, 0.6667, 0.3882], ["Ga", 0.8333, 0.1667, 0.3882], ["N", 0.1667, 0.6667, 0.3742], ["N", 0.3333, 1.0, 0.3742], ["N", 0.1667, 0.1667, 0.3742], ["N", 0.3333, 0.5, 0.3742], ["N", 0.5, 0.8333, 0.3742], ["N", 0.5, 0.3333, 0.3742], ["N", 0.6667, 0.6667, 0.3742], ["N", 0.8333, 1.0, 0.3742], ["N", 0.6667, 0.1667, 0.3742], ["N", 0.8333, 0.5, 0.3742], ["N", 0.0, 0.8333, 0.3742], ["N", 1.0, 0.3333, 0.3742], ["H", 0.3333, 1.0, 0.3518], ["H", 0.1667, 0.1667, 0.3518], ["H", 0.3333, 0.5, 0.3518], ["H", 0.5, 0.8333, 0.3518], ["H", 0.6667, 0.6667, 0.3518], ["H", 0.6667, 0.1667, 0.3518], ["H", 0.8333, 0.5, 0.3518], ["H", 0.0, 0.8333, 0.3518], ["H", 1.0, 0.3333, 0.3518], ["Ga", 0.0029, 0.5025, 0.9996], ["Ga", 0.1744, 0.8381, 0.0002], ["Ga", 0.9967, 0.999, 1.0], ["Ga", 0.1642, 0.3291, 0.0026], ["Ga", 0.334, 0.6645, 0.0053], ["Ga", 0.3315, 0.1645, 0.9996], ["Ga", 0.4952, 0.4945, 0.9983], ["Ga", 0.6609, 0.8281, 0.0003], ["Ga", 0.5053, 0.9992, 0.9999], ["Ga", 0.6688, 0.3289, 0.9985], ["Ga", 0.8289, 0.6609, 0.9976], ["Ga", 0.8313, 0.1636, 0.9987], ["N", 0.1654, 0.6677, 0.0148], ["N", 0.3394, 0.0041, 0.0142], ["N", 0.1654, 0.162, 0.0151], ["N", 0.3329, 0.4939, 0.0155], ["N", 0.5, 0.8326, 0.0159], ["N", 0.5016, 0.3317, 0.0121], ["N", 0.6631, 0.6604, 0.0133], ["N", 0.8281, 0.9961, 0.0138], ["N", 0.6705, 0.168, 0.0146], ["N", 0.8342, 0.4974, 0.0133], ["N", 0.9998, 0.8305, 0.0119], ["N", 0.998, 0.3333, 0.0134], ["Ga", 0.1653, 0.6667, 0.0575], ["Ga", 0.3348, 0.0011, 0.0569], ["Ga", 0.1667, 0.1654, 0.0574], ["Ga", 0.334, 0.4985, 0.0579], ["Ga", 0.5012, 0.8347, 0.0579], ["Ga", 0.5007, 0.3334, 0.0561], ["Ga", 0.6662, 0.6654, 0.0563], ["Ga", 0.8323, 0.9998, 0.0567], ["Ga", 0.6676, 0.1673, 0.0568], ["Ga", 0.8331, 0.4995, 0.0563], ["Ga", 0.9994, 0.8325, 0.0559], ["Ga", 0.9988, 0.3333, 0.0567], ["N", 0.0, 0.5, 0.0711], ["N", 0.1667, 0.8333, 0.0711], ["N", 0.0, 0.0, 0.0711], ["N", 0.1667, 0.3333, 0.0711], ["N", 0.3333, 0.6667, 0.0711], ["N", 0.3333, 0.1667, 0.0711], ["N", 0.5, 0.5, 0.0711], ["N", 0.6667, 0.8333, 0.0711], ["N", 0.5, 0.0, 0.0711], ["N", 0.6667, 0.3333, 0.0711], ["N", 0.8333, 0.6667, 0.0711], ["N", 0.8333, 0.1667, 0.0711], ["Ga", 0.0, 0.5, 0.1141], ["Ga", 0.1667, 0.8333, 0.1141], ["Ga", 0.0, 0.0, 0.1141], ["Ga", 0.1667, 0.3333, 0.1141], ["Ga", 0.3333, 0.6667, 0.1141], ["Ga", 0.3333, 0.1667, 0.1141], ["Ga", 0.5, 0.5, 0.1141], ["Ga", 0.6667, 0.8333, 0.1141], ["Ga", 0.5, 0.0, 0.1141], ["Ga", 0.6667, 0.3333, 0.1141], ["Ga", 0.8333, 0.6667, 0.1141], ["Ga", 0.8333, 0.1667, 0.1141], ["N", 0.1667, 0.6667, 0.1282], ["N", 0.3333, 1.0, 0.1282], ["N", 0.1667, 0.1667, 0.1282], ["N", 0.3333, 0.5, 0.1282], ["N", 0.5, 0.8333, 0.1282], ["N", 0.5, 0.3333, 0.1282], ["N", 0.6667, 0.6667, 0.1282], ["N", 0.8333, 1.0, 0.1282], ["N", 0.6667, 0.1667, 0.1282], ["N", 0.8333, 0.5, 0.1282], ["N", 0.0, 0.8333, 0.1282], ["N", 1.0, 0.3333, 0.1282], ["Ga", 0.1667, 0.6667, 0.1712], ["Ga", 0.3333, 1.0, 0.1712], ["Ga", 0.1667, 0.1667, 0.1712], ["Ga", 0.3333, 0.5, 0.1712], ["Ga", 0.5, 0.8333, 0.1712], ["Ga", 0.5, 0.3333, 0.1712], ["Ga", 0.6667, 0.6667, 0.1712], ["Ga", 0.8333, 1.0, 0.1712], ["Ga", 0.6667, 0.1667, 0.1712], ["Ga", 0.8333, 0.5, 0.1712], ["Ga", 0.0, 0.8333, 0.1712], ["Ga", 1.0, 0.3333, 0.1712], ["N", 0.0, 0.5, 0.1853], ["N", 0.1667, 0.8333, 0.1853], ["N", 0.0, 0.0, 0.1853], ["N", 0.1667, 0.3333, 0.1853], ["N", 0.3333, 0.6667, 0.1853], ["N", 0.3333, 0.1667, 0.1853], ["N", 0.5, 0.5, 0.1853], ["N", 0.6667, 0.8333, 0.1853], ["N", 0.5, 0.0, 0.1853], ["N", 0.6667, 0.3333, 0.1853], ["N", 0.8333, 0.6667, 0.1853], ["N", 0.8333, 0.1667, 0.1853], ["Ga", 0.0, 0.5, 0.2283], ["Ga", 0.1667, 0.8333, 0.2283], ["Ga", 0.0, 0.0, 0.2283], ["Ga", 0.1667, 0.3333, 0.2283], ["Ga", 0.3333, 0.6667, 0.2283], ["Ga", 0.3333, 0.1667, 0.2283], ["Ga", 0.5, 0.5, 0.2283], ["Ga", 0.6667, 0.8333, 0.2283], ["Ga", 0.5, 0.0, 0.2283], ["Ga", 0.6667, 0.3333, 0.2283], ["Ga", 0.8333, 0.6667, 0.2283], ["Ga", 0.8333, 0.1667, 0.2283], ["N", 0.1667, 0.6667, 0.2423], ["N", 0.3333, 1.0, 0.2423], ["N", 0.1667, 0.1667, 0.2423], ["N", 0.3333, 0.5, 0.2423], ["N", 0.5, 0.8333, 0.2423], ["N", 0.5, 0.3333, 0.2423], ["N", 0.6667, 0.6667, 0.2423], ["N", 0.8333, 1.0, 0.2423], ["N", 0.6667, 0.1667, 0.2423], ["N", 0.8333, 0.5, 0.2423], ["N", 0.0, 0.8333, 0.2423], ["N", 1.0, 0.3333, 0.2423], ["H", 0.3333, 1.0, 0.2647], ["H", 0.1667, 0.1667, 0.2647], ["H", 0.3333, 0.5, 0.2647], ["H", 0.5, 0.8333, 0.2647], ["H", 0.6667, 0.6667, 0.2647], ["H", 0.6667, 0.1667, 0.2647], ["H", 0.8333, 0.5, 0.2647], ["H", 0.0, 0.8333, 0.2647], ["H", 1.0, 0.3333, 0.2647], ["O", 0.1891, 0.1099, 0.9125], ["O", 0.6257, 0.8448, 0.8326], ["O", 0.6816, 0.35, 0.6574], ["O", 0.1506, 0.3157, 0.6544], ["Ta", 0.4754, 0.6629, 0.9361], ["O", 0.5052, 0.9337, 0.753], ["O", 0.8881, 0.5983, 0.7071], ["O", 0.0758, 0.4548, 0.7389], ["Ta", 0.9263, 0.0931, 0.9298], ["Ta", 0.7237, 0.5163, 0.6861], ["Ta", 0.2646, 0.9952, 0.927], ["O", 0.4152, 0.3644, 0.7513], ["O", 0.3727, 0.759, 0.7961], ["Hf", 0.8528, 0.9371, 0.8324], ["Hf", 0.2074, 0.3481, 0.7411], ["O", 0.3612, 0.8234, 0.8533], ["O", 0.1876, 0.299, 0.8479], ["O", 0.4484, 0.0832, 0.9205], ["O", 0.2534, 0.934, 0.8153], ["O", 0.9232, 0.3356, 0.7873], ["O", 0.5196, 0.0093, 0.6576], ["O", 0.2764, 0.496, 0.9218], ["O", 0.7902, 0.7666, 0.858], ["O", 0.8521, 0.6093, 0.9005], ["Hf", 0.1768, 0.5975, 0.7748], ["O", 0.0195, 0.5349, 0.957], ["O", 0.31, 0.1642, 0.9583], ["O", 0.9292, 0.8763, 0.8008], ["O", 0.981, 0.0154, 0.9607], ["O", 0.6179, 0.7781, 0.9612], ["O", 0.6902, 0.3166, 0.9576], ["O", 0.4672, 0.5726, 0.8111], ["Ta", 0.5055, 0.6657, 0.6825], ["O", 0.4575, 0.4892, 0.6542], ["O", 0.8464, 0.34, 0.7045], ["O", 0.3699, 0.093, 0.7615], ["O", 0.0248, 0.713, 0.8415], ["O", 0.7699, 0.0679, 0.9068], ["O", 0.1949, 0.7926, 0.7687], ["Hf", 0.8598, 0.2511, 0.7457], ["O", 0.1704, 0.5183, 0.8132], ["O", 0.9832, 0.0201, 0.6584], ["Hf", 0.054, 0.7945, 0.8021], ["Hf", 0.1689, 0.7607, 0.87], ["O", 0.2289, 0.8579, 0.6565], ["O", 0.1441, 0.7962, 0.9134], ["O", 0.8426, 0.1667, 0.9575], ["Ta", 0.4399, 0.7163, 0.831], ["O", 0.4278, 0.0536, 0.7047], ["O", 0.4413, 0.4644, 0.9565], ["O", 0.7942, 0.0518, 0.7643], ["Ta", 0.4201, 0.2065, 0.7288], ["O", 0.4119, 0.7714, 0.918], ["O", 0.2338, 0.8639, 0.9609], ["Hf", 0.6554, 0.1379, 0.9299], ["O", 0.5608, 0.0118, 0.9625], ["O", 0.4975, 0.8038, 0.7055], ["O", 0.0453, 0.0261, 0.8532], ["Hf", 0.2086, 0.671, 0.9348], ["O", 0.0239, 0.5187, 0.658], ["Hf", 0.7994, 0.2459, 0.8639], ["Ta", 0.2752, 0.3088, 0.9357], ["O", 0.7954, 0.3275, 0.9055], ["O", 0.3517, 0.5804, 0.8624], ["O", 0.7134, 0.0857, 0.714], ["O", 0.2653, 0.2107, 0.7105], ["O", 0.3467, 0.2072, 0.6544], ["O", 0.6369, 0.7818, 0.6553], ["Ta", 0.1952, 0.434, 0.8805], ["O", 0.1471, 0.2995, 0.9626], ["O", 0.5219, 0.0536, 0.8096], ["O", 0.0707, 0.2499, 0.9095], ["O", 0.9679, 0.5935, 0.7858], ["O", 0.0171, 0.2129, 0.7176], ["O", 0.0176, 0.3751, 0.861], ["Ta", 0.3502, 0.8567, 0.684], ["O", 0.3608, 0.6988, 0.6589], ["O", 0.8033, 0.1528, 0.6587], ["O", 0.1261, 0.2651, 0.7792], ["O", 0.7902, 0.6295, 0.654], ["Hf", 0.8905, 0.0721, 0.6879], ["O", 0.8713, 0.1328, 0.8351], ["Ta", 0.2998, 0.3276, 0.6737], ["O", 0.2567, 0.9788, 0.8782], ["Hf", 0.4328, 0.0462, 0.848], ["O", 0.7581, 0.344, 0.8336], ["O", 0.6555, 0.5057, 0.7841], ["O", 0.3252, 0.6444, 0.966], ["Hf", 0.8394, 0.4877, 0.9351], ["O", 0.3239, 0.5377, 0.7607], ["Hf", 0.0234, 0.531, 0.6999], ["Ta", 0.7829, 0.7311, 0.897], ["O", 0.8028, 0.6176, 0.9586], ["O", 0.3784, 0.1966, 0.8463], ["Hf", 0.05, 0.3074, 0.8156], ["O", 0.587, 0.326, 0.7076], ["O", 0.3326, 0.4797, 0.7011], ["O", 0.7088, 0.2894, 0.7585], ["O", 0.5927, 0.6465, 0.9067], ["Hf", 0.7832, 0.4169, 0.7929], ["Ta", 0.5166, 0.5479, 0.7739], ["Ta", 0.3869, 0.9445, 0.7813], ["O", 0.5977, 0.1102, 0.873], ["Hf", 0.6523, 0.181, 0.6845], ["O", 0.2092, 0.7222, 0.7074], ["Ta", 0.6635, 0.9115, 0.7408], ["Ta", 0.2215, 0.1594, 0.8678], ["O", 0.7828, 0.9005, 0.7115], ["O", 0.6138, 0.7319, 0.7588], ["O", 0.32, 0.3409, 0.8928], ["O", 0.8857, 0.9107, 0.9112], ["O", 0.1467, 0.5889, 0.893], ["O", 0.6189, 0.5955, 0.7012]]}, "definitions": "The barrier for holes is the channel's valence edge less the insulator's, and that for electrons is the insulator's conduction edge less the channel's. By our own rule, the glass's valence edge passes over one filled level for every 20 anions, which in oxides usually puts it 0.2 to 0.7 eV under the highest, and with nitrogen can put it further. Its conduction edge passes over up to as many empty levels that are spread over fewer than ten atoms.", "run_times": ["r²SCAN and HSE06 on the channel's crystal (4 atoms): 11 s on 16 vCPUs (Intel Xeon).", "melt, quench and vibrations of the glass with PET-MAD, 6 runs (104 atoms): 1,534 to 1,599 s each on 4 vCPUs (AMD EPYC).", "r²SCAN relaxation of the glass in the DFT code, 6 runs (104 atoms): 231 to 659 s each on 16 vCPUs (AMD EPYC, Intel Xeon).", "levels of the glass in the DFT code, once with HSE06 and twice with dielectric-dependent PBE0, 6 runs (104 atoms): 315 to 992 s each on 16 vCPUs (AMD EPYC, Intel Xeon).", "melt and quench of the insulator on the channel with PET-MAD, 10 runs (281 atoms): 698 to 1,864 s each on 16 vCPUs (AMD EPYC, Intel Xeon).", "r²SCAN relaxation of the stack in the DFT code, 10 runs (371 atoms): 415 to 706 s each on 16 vCPUs (AMD EPYC, Intel Xeon)."]}